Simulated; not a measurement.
{"formula": "NH4AgWS4", "space_group": "I-4", "property": "electric field gradients and quadrupole couplings", "method": {"name": "r²SCAN+rVV10", "program": "dft", "known_error": "In our tests on 74 crystals, 83 quadrupole couplings of various elements lay typically 10% from the measured ones, and within 25% four times in five, though small ones can be far off."}, "notes": ["The gradients are for atoms at rest. Vzz is the tensor's principal value of largest size. A coupling is the size of eQVzz/h, for the isotope's tabulated quadrupole moment Q (Stone, IAEA, INDC(NDS)-0833, 2021).", "Spin–orbit coupling is left out, which can move the gradients at and beside W. In our tests it moved some heavy elements' by next to nothing, and Bi's in Bi₂Se₃ by over half.", "We haven't compared a gradient at W with measurement, so the known error doesn't cover it.", "Our tests had no ²H, and no ¹⁴N in a molecule. Where water or a CH₃, NH₃ or NH₄ group turns, a measured coupling is an average, and can be far smaller.", "The remaining notes are on the crystal's structure and ground state.", "r²SCAN+rVV10 puts Cu's and Ag's filled d levels too high, so such a compound's gap is typically 0.6 to 1.1 eV too narrow, and can close."], "values": {"sites": {"Ag": {"Vzz_1e21_V_per_m2": -5.78, "asymmetry": 0.0}, "W": {"Vzz_1e21_V_per_m2": 5.64, "asymmetry": 0.0}, "N": {"Vzz_1e21_V_per_m2": 0.012, "asymmetry": 0.0, "Vzz_axis": "along c", "isotope": "14N", "quadrupole_coupling_size_MHz": 0.0061, "highest_NQR_line_MHz": 0.0046}, "H": {"Vzz_1e21_V_per_m2": 3.05, "asymmetry": 0.01, "isotope": "2H", "quadrupole_coupling_size_MHz": 0.211, "highest_NQR_line_MHz": 0.159}, "S": {"Vzz_1e21_V_per_m2": 4.2, "asymmetry": 0.73, "isotope": "33S", "quadrupole_coupling_size_MHz": 7.05, "highest_NQR_line_MHz": 3.82}}}, "structure": {"cell": {"a": 7.914, "c": 5.829}, "sites": [["Ag", "2a", 0, 0, 0], ["W", "2b", 0, 0, 0.5], ["N", "2c", 0, 0.5, 0.25], ["H", "8g", 0.0442, 0.4024, 0.3496], ["S", "8g", 0.1219, 0.7992, 0.7062]], "relaxed_in": "r²SCAN+rVV10", "starting_structure": "a calculated one from the Materials Project"}, "ground_state": {"method": "r²SCAN+rVV10", "program": "dft", "energy_above_hull_meV_per_atom": 28, "magnetic_order": "none"}, "notes_on_the_results": {"notes": ["By Löwdin's projections, N's p orbital along the axis of Vzz holds 1.41 electrons, and the two across it 1.40 each on average. These counts move charge from anions to cations, so they compare only between sites with like neighbours, and to about 0.03 electron. In our tests an imbalance of under 0.2 electron followed the gradient poorly."]}, "run_times": {"this_property": ["r²SCAN+rVV10 single point with electric field gradients (11 atoms, 256 k-points): 24 s on 4 vCPUs (AMD EPYC).", "r²SCAN+rVV10 single point (11 atoms, 256 k-points): 26 s on 4 vCPUs (AMD EPYC).", "Together these used 3.3 vCPU-minutes."]}}